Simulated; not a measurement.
{"molecule": "ReO2F3", "what": "The cross section and rate for the ionisation of trifluorodioxorhenium by electrons, with its polarisability, in the gas", "formula": "F3O2Re", "about": "Each species is calculated as one molecule in vacuum, in its lowest form found. Molecules are chosen to fill series, and some have never been made.", "series": ["The ions of ReOₙF3, in the gas", "The ions of ReO2Fₙ, in the gas"], "method": {"structure": "The lowest form found of the neutral, a singlet, from starts that the learned potential OrbMol-v2 proposed. It was relaxed in ωB97X-D3(BJ), in PySCF.", "cross_section": "The binary-encounter-Bethe (BEB) model of Kim and Rudd (Phys. Rev. A 50, 3954), a formula with no fitted constant, on the binding and kinetic energies of Hartree–Fock orbitals from PySCF 2.15.1. Those are in def2-TZVP. The level with the largest share (100%) of the orbital that ωB97X-D3(BJ)'s ion lacks is moved to ωB97M-V's vertical ionisation energy, as is any that lies above that, and the others keep Hartree–Fock's energies, which are often too deep. The rates depend strongly on those levels, so they're rougher than the peak. It's the total over all the ions that a collision gives, but leaves out excitation followed by autoionisation. Orbitals of like energies are listed together. Atoms beyond Ne have that basis uncontracted, and SBKJC core potentials, after Huo and Kim (Chem. Phys. Lett. 319, 576). Ionisation from those cores is left out.", "on_G₀W₀'s_levels": "The same sum, on ωB97X-D3(BJ)'s orbitals in that basis, with their binding energies from PySCF's G₀W₀ (density-fitted, by analytic continuation), and with no level moved. Each estimates a band of the photoelectron spectrum, without spin–orbit coupling, though beyond about 20 eV a real band often breaks up into satellites. Levels that DFT puts deeper than 40 eV only keep DFT's energies, and are marked so. A level's make-up is Löwdin's, in the free atoms' orbitals.", "dipole_and_polarisability": "ωB97M-V without its VV10 term, in PySCF, with all electrons in x2c-TZVPPall and diffuse functions. The polarisability is the electronic part alone, from the dipole in small static fields."}, "checks_against_measurements": ["On 1 measured peak cross section of a transition metal's compound, BEB on Hartree–Fock's levels is off by 0.30 Å² (2.0%), but that is too few to judge. BEB on G₀W₀'s levels is off by 9.7%.", "The rates, and the cross sections away from the peak, aren't checked.", "On 23 measured first photoelectron bands of transition metals' compounds (mostly closed shells), G₀W₀ is off by a mean of 0.25 eV (2.6%) and at most 0.7 eV, which passes the limit of 5% that was set beforehand. Their deeper levels aren't checked.", "On 16 measured polarisabilities (of hydrides, halides, three metallocenes and OsO4), ωB97M-V is off by a mean of 0.31 Å³ (3.6%), which passes the limit of 6% that was set beforehand, as do its trends. It had no case like this one, so this counts as unchecked."], "doubts": ["Some of these results are doubtful; see the notes after them."], "vertical_ionisation_energy_eV": {"ωB97M-V": 13.54, "PBE0-D3(BJ)": 13.34, "r²SCAN-D4": 13.15, "B2GP-PLYP-D3(BJ)": 14.0, "CCSD(T)": 13.68}, "Hartree–Fock_orbitals_[binding_eV,kinetic_eV,electrons]": [[15.8, 65.2, 2, "moved to the ionisation energy"], [16.1, 70.8, 4], [16.7, 71.5, 2], [18.0, 84.7, 4], [18.6, 83.0, 6], [19.4, 66.7, 2], [20.7, 65.2, 4], [21.2, 68.0, 4], [21.7, 75.5, 2], [37.3, 82.6, 4], [43.5, 107.2, 4], [44.2, 102.5, 2], [66.3, 53.6, 6], [109.2, 40.1, 2], [563.4, 794.7, 4], [716.5, 1013.4, 6]], "BEB_cross_section_Å²": {"15 eV": 0.0598, "20 eV": 0.703, "30 eV": 3.24, "50 eV": 6.21, "70 eV": 7.54, "100 eV": 8.25, "200 eV": 7.74, "500 eV": 5.18, "1000 eV": 3.32}, "its_peak": {"eV": 119, "Å²": 8.33}, "BEB_rate_coefficient_for_Maxwellian_electrons_m³_per_s": {"kT = 2 eV": {"value": 1.5e-17, "with_the_methods'_highest_and_lowest_ionisation_energies": [1.3e-17, 1.7e-17]}, "kT = 3 eV": {"value": 2.6e-16, "with_the_methods'_highest_and_lowest_ionisation_energies": [2.5e-16, 2.8e-16]}, "kT = 5 eV": {"value": 3.4e-15, "with_the_methods'_highest_and_lowest_ionisation_energies": [3.3e-15, 3.5e-15]}, "kT = 10 eV": {"value": 3e-14, "with_the_methods'_highest_and_lowest_ionisation_energies": [3e-14, 3.1e-14]}}, "on_G₀W₀'s_levels": {"G₀W₀_levels_[binding_eV,kinetic_eV,electrons,make-up]": [[13.7, 67.8, 2, "96% O 2p"], [14.3, 82.2, 4, "57% F 2p, 39% O 2p"], [14.5, 75.7, 2, "64% O 2p, 31% F 2p"], [15.1, 82.5, 2, "76% F 2p, 21% O 2p"], [15.5, 84.8, 2, "83% F 2p"], [15.9, 82.3, 4, "84% F 2p"], [16.2, 85.6, 2, "89% F 2p"], [16.8, 70.2, 2, "43% O 2p, 41% F 2p"], [17.8, 64.9, 2, "36% O 2p, 28% Re 5d"], [18.1, 58.6, 2, "40% Re 5d, 36% F 2p"], [18.4, 64.3, 4, "46% F 2p, 32% Re 5d"], [18.9, 76.6, 2, "65% F 2p, 22% Re 5d"], [31.2, 83.7, 4, "80% O 2s"], [37.0, 108.4, 4, "94% F 2s"], [37.7, 103.0, 2, "85% F 2s"], [59.0, 53.5, 6, "96% Re 5p", "DFT's"], [97.1, 40.5, 2, "97% Re 5s", "DFT's"], [526.1, 793.9, 4, "100% O 1s", "DFT's"], [674.7, 1012.9, 6, "100% F 1s", "DFT's"]], "BEB_cross_section_Å²": {"15 eV": 0.104, "20 eV": 1.57, "30 eV": 4.74, "50 eV": 8.15, "70 eV": 9.57, "100 eV": 10.2, "200 eV": 9.33, "500 eV": 6.14, "1000 eV": 3.9}, "its_peak": {"eV": 110, "Å²": 10.3}, "BEB_rate_coefficient_for_Maxwellian_electrons_m³_per_s": {"kT = 2 eV": 3.1e-17, "kT = 3 eV": 5.2e-16, "kT = 5 eV": 5.8e-15, "kT = 10 eV": 4.5e-14}, "agreement": "Its first level, at 13.73 eV, is 1% above ωB97M-V's vertical ionisation energy. Its peak is 23% above that on Hartree–Fock's levels, and its rate at kT = 3 eV is 96% above theirs."}, "in_ωB97M-V": {"dipole_moment_D": 0.47, "mean_polarisability_Å³": 6.87}, "atoms_in_ωB97X-D3(BJ)_Å": "Re 0.000 0.000 0.000; O 0.322 1.046 -1.257; O 1.417 -0.749 0.456; F -1.674 -0.287 0.771; F -0.599 -1.389 -1.071; F 0.046 1.295 1.326", "notes_on_the_results": {"doubts": ["In the reference determinant of B2GP-PLYP-D3(BJ), ReO2F3⁺ at the neutral's structure is a mixture of spins (⟨S²⟩ is 0.95, against 0.75 for a pure doublet), which makes B2GP-PLYP-D3(BJ) less sure."]}, "run_times": ["ωB97X-D3(BJ) relaxations of a neutral species, with its vibrations, and its single points in four functionals and with spin–orbit coupling, and its ions at that structure, its Hartree–Fock orbitals and its dipole in small fields, in PySCF (6 atoms): 546 s on 8 vCPUs (AMD EPYC).", "ωB97X-D3(BJ) single points of a neutral and its cation, with the neutral's Hartree–Fock orbitals and G0W0 levels, in PySCF (6 atoms): 50 s on 4 vCPUs (AMD EPYC)."]}